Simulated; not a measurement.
{"formula": "Ni6Rh5Pt", "space_group": "Immm", "property": "Bader charges", "method": {"name": "r²SCAN, with Bader's analysis of the density", "program": "our DFT code", "known_error": "In our tests on over 100 crystals, our DFT code's and VASP's mean charges of an element differed by 0.01 e in the median, and by about 0.3 e at most, in perchlorates, where our DFT code's match a calculation with all the electrons."}, "notes": ["Sites are numbered by element in the order of the structure's list, and are given only where an element's atoms differ by 0.05 e or more.", "A Bader charge is not an oxidation state: in a salt it's usually smaller, and in an alloy it also counts how the atoms share the space.", "Our own script averages the atoms' charges, and gives any maximum of the density on a bond between two like atoms of a non-metal or metalloid to those atoms.", "Electrons between the atoms, as in an electride, count as an atom's unless the density has a maximum there.", "The values leave out spin–orbit coupling.", "The remaining notes are on the crystal's structure and ground state.", "The magnetic orders were compared without spin–orbit coupling, which is strong on Rh, and can change which is lowest.", "r²SCAN can give a metal moments that are too large, or that the real one lacks, and can choose the wrong order."], "values": {"mean_charges_e": {"Ni": 0.24, "Rh": -0.17, "Pt": -0.57}, "charges_of_unlike_sites_e": {"Rh1": -0.2, "Rh2": -0.19, "Rh3": -0.14}, "mean_basin_volumes_Å3": {"Ni": 10.4, "Rh": 14.4, "Pt": 16.5}}, "structure": {"cell": {"a": 3.723, "b": 7.249, "c": 11.176}, "sites": [["Ni", "4g", 0, 0.2488, 0], ["Ni", "8l", 0, 0.2506, 0.3328], ["Rh", "2b", 0, 0.5, 0.5], ["Rh", "4i", 0, 0, 0.1662], ["Rh", "4j", 0.5, 0, 0.33], ["Pt", "2c", 0.5, 0.5, 0]], "relaxed_in": "r²SCAN", "starting_structure": "a calculated one from the Alexandria database"}, "ground_state": {"method": "r²SCAN", "program": "our DFT code", "energy_above_hull_meV_per_atom": 38, "magnetic_order": "ferromagnetic"}, "run_times": {"this_property": ["Our DFT code, r²SCAN single point with Bader charges (12 atoms, 675 k-points, spin-polarised): 81 s on 16 vCPUs (Intel Xeon)."]}}